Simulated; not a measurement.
{"formula": "K2VS2F", "space_group": "P-3m1", "property": "orbital make-up of the electronic states", "method": {"name": "r²SCAN, with Löwdin's projections of the states", "program": "our DFT code", "known_error": "In our tests on 61 crystals, our DFT code and VASP agreed within 0.05 eV on a centre and 1 point on a share nine times in ten, but another choice of orbitals often changes a share by 10 to 60% of itself, and typically moves a centre by 0.1 eV, or by 0.3 for an early metal's d and 0.7 for a metal's p."}, "notes": ["Our DFT code projects the states on free atoms' orbitals, made orthogonal by Löwdin's method, and our own script averages over energy, so counts and shares are approximate.", "A shell's centre is the mean energy of the middle 80% of its filled states, over all its element's atoms, and its marks are the means around their 10% and 90% points. Its count includes its share of the bonds, so a formally empty shell has one too.", "What a shell has below the lowest energy that is counted, as in the 2s bands of N, O and F, is left out, so its count can be short.", "Energies are from the valence-band top, and states are counted down to −12 eV, or −17 for K 3p. A shell may have gaps between its marks, so its centre is a mean and needn't be a level. Weight in a distant band can pull a mark far out, and the centre too.", "The shares of the highest filled and the lowest empty state are means over any states that are degenerate with them. Those within 0.3 eV can differ, since a flatter band nearby can outweigh that state.", "The rest of the states lies in shells that aren't named, such as most elements' outer s, or in no orbital, as between the atoms. Most metals' empty p shells aren't projected on, so their neighbours' counts and shares take in part of that weight.", "The remaining notes are on the crystal's structure and ground state.", "r²SCAN can choose the wrong magnetic order, or give one to a crystal that really has none."], "caution": "The crystal's structure or ground state is in some doubt; see the notes after the results.", "values": {"filled_shells": {"K 3p": {"electrons_per_atom": 6.0, "centre_eV": -14.28, "lower_mark_eV": -14.6, "upper_mark_eV": -14.0}, "V 3d": {"electrons_per_atom": 3.4, "centre_eV": -1.7, "lower_mark_eV": -3.9, "upper_mark_eV": -0.2}, "S 3p": {"electrons_per_atom": 4.9, "centre_eV": -2.92, "lower_mark_eV": -4.4, "upper_mark_eV": -1.3}, "F 2p": {"electrons_per_atom": 5.8, "centre_eV": -4.94, "lower_mark_eV": -5.2, "upper_mark_eV": -4.8}}, "shares_within_0.3_eV_of_the_valence_band_top_percent": {"V 3d": 73, "S 3p": 25, "the rest": 2}, "shares_within_0.3_eV_of_the_conduction_band_bottom_percent": {"V 3d": 84, "S 3p": 12, "the rest": 3}, "shares_of_the_highest_filled_state_percent": {"V 3d": 67, "S 3p": 31, "the rest": 2}, "shares_of_the_lowest_empty_state_percent": {"V 3d": 89, "S 3p": 8, "the rest": 3}, "other_spins_edge_below_the_valence_band_top_eV": 0.67, "other_spins_edge_above_the_conduction_band_bottom_eV": 0.93, "top_and_bottom_have_opposite_spins": false}, "structure": {"cell": {"a": 3.693, "c": 20.429}, "sites": [["K", "1a", 0, 0, 0], ["K", "1b", 0, 0, 0.5], ["K", "2d", "1/3", "2/3", 0.1534], ["V", "2d", "1/3", "2/3", 0.6733], ["S", "2c", 0, 0, 0.2637], ["S", "2d", "1/3", "2/3", 0.3896], ["F", "2d", "1/3", "2/3", 0.9234]], "relaxed_in": "r²SCAN", "starting_structure": "a calculated one, made by putting other elements into a structure from the Materials Project or the Crystallography Open Database and relaxing it with the learned potential PET-OMat"}, "ground_state": {"method": "r²SCAN", "program": "our DFT code", "energy_above_hull_meV_per_atom": 34, "magnetic_order": "ferromagnetic", "kind_of_order_is_decided_in_this_method": false}, "notes_on_the_results": {"notes": ["The highest energy at which K 3p holds most of the states is −14.02 eV, and the next band begins 0.35 eV above that.", "The remaining notes are on the crystal's structure and ground state.", "The magnetic order is undecided, since the lowest states are too close to rank with confidence.", "A distortion to a lower symmetry strains the crystal by up to 2.4% and shifts atoms by up to 0.02 Å, which is averaged out in the structure that is given.", "Without a U, the gap in r²SCAN of a compound with moments on an open d shell can be several times too narrow."]}, "run_times": {"this_property": ["Our DFT code, r²SCAN single point with density of states (48 atoms, 72 k-points, 225-point k-mesh for the density of states, spin-polarised): 30 min on 16 vCPUs (Intel Xeon)."]}}